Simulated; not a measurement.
{"title": "Dissociative adsorption, on bare AlN(10-10): MeOH dissociates at a bond to H", "sort": "dissociative adsorption", "process": "Steps of this sort occur in chemical vapour and atomic layer deposition. These molecules and this surface are one of many combinations that were calculated for comparison, and need not be a working process.", "equation": "MeOH → OMe* + H*", "notation": "A star marks what is bound to the surface.", "surface": "bare AlN(10-10)", "molecules": ["MeOH, methanol"], "series": [{"series": "on several surfaces: MeOH dissociates at a bond to H", "what_changes": "the surface", "here": "bare AlN(10-10)"}, {"series": "on bare AlN(10-10): HY dissociates at a bond to H", "what_changes": "the molecule HY", "here": "MeOH"}], "method": {"slab": "The slab was cut from the bulk crystal, with 4 bilayers and a bare, relaxed back. The lowest 2 are held. The cell has r²SCAN+rVV10's own lattice constants. For this record DFT relaxed all but the 48 held atoms of the slab's 96 (Al₄₈N₄₈), in a periodic cell of 10.56 by 9.95 Å at 118° (0.93 nm²) that is 27.5 Å high.", "dft": "Plane-wave PAW DFT in our DFT code, with a cutoff of 540 eV (around which the plane waves fade out), the Γ point alone, Gaussian smearing of 0.01 eV and a dipole correction. Each gas is one molecule in a box, at the same cutoff. Structures were converged on r²SCAN+rVV10's own forces, to 0.03 eV/Å unless a doubt says otherwise, by our optimiser, in which a learned potential only chooses the next point. Each energy is then a single point with a search for lower electronic states, magnetic ones included. The values in HSE06-D3(BJ), rev-vdW-DF2, RPBE and ωB97M-V are such single points on r²SCAN+rVV10's structures, and not those methods' own minima or saddles. RPBE has no dispersion term, so can put a state that dispersion binds, as it does a large adsorbed molecule, far too high.", "search": "Paths were searched with the potential PET-MAD (PET-MAD-S 1.6, learned from r²SCAN without spin), with D3(BJ) added. From 3 choices of reacting atoms it relaxed 210 poses with the bonds half made, tried to climb from 27 of them to saddles, and drove the bonds from 20 other starts, and found 26 paths, repeats included. The choices were of these sorts: with the molecule's H brought to an N atom bonded to three Al, and its O to an Al atom bonded to three N, across the bond between those; with the molecule's H brought to an N atom bonded to three Al, and its O to an Al atom bonded to three N; with the molecule's H brought to an N atom bonded to four Al, and its O to an Al atom bonded to three N, across the bond between those. A second learned potential made 138 further searches for saddles and relaxed 200 poses of the adsorbed gas. 5 of the lowest paths were then tried in DFT. The record gives one that runs downhill from the gas if there is one, and otherwise the lowest, preferring those without side reactions. Each saddle has a negative curvature in DFT, and was followed down on both sides. A lower path, or another reaction altogether, may exist. Any barrier between the gas and the path's start wasn't searched for in DFT.", "zero_point_terms": "They are harmonic, from the vibrations of 12 atoms at and around the reacting bonds, with all the others held. Each is for r²SCAN+rVV10's own states, and needn't suit a method whose value is between others.", "warnings": "The optimiser's points go through the program's interface for dynamics, which can warn of a trajectory's energy whenever the search jumps to an unrelated structure. A real change of electronic state at a given structure shows against its single point, and is then listed as a doubt."}, "known_errors": ["This sort of step missed our check against measurements. Against 2 measured activation energies of water's and methanol's sticking on Si(001), with zero-point terms added, r²SCAN+rVV10 was off by 0.45 eV on average (123% of their mean size), and too low in each. On the same structures the error was 0.27 eV (74%) in HSE06-D3(BJ), 0.33 eV (92%) in rev-vdW-DF2, 0.15 eV (40%) in RPBE. An apparent activation energy of sticking is only a rough measure of the saddle's energy from the gas. No precursor was checked.", "In 97 random steps of this kind, searched with one potential, a second search with twice the tries found a path more than 0.1 eV lower, or one with no barrier, in 16, where barriers averaged 0.9 eV. Three slower ones hadn't ended, and neither search can find a mechanism that wasn't among its routes.", "On our structures, mostly of non-metals, VASP's single points repeated 133 of r²SCAN+rVV10's barriers to 0.008 eV on average (1% of their mean size), and 159 reaction energies to 0.012 eV (1%). A finer k-mesh moved such values by under 0.01 eV on average (under 1%), and by 0.17 eV at most.", "Energies are electronic ones, extrapolated to no smearing, with no zero-point, thermal or entropy terms and no spin–orbit coupling. They hold for this slab and coverage, and the slab's size wasn't varied for this case."], "reacting_bonds": {"site_and_mechanism": "with the molecule's H brought to an N atom bonded to three Al, and its O to an Al atom bonded to three N, across the bond between those", "bonds_to_form": ["H102–N93", "O98–Al87"], "bonds_to_break": ["H102–O98"], "bonds_free_to_break_or_stay": ["N93–Al87"]}, "outcome": "One saddle was found on the path.", "values": [{"quantity": "barrier", "definition": "The energy of the saddle less that of the path's start.", "eV": {"r²SCAN+rVV10": 0.08, "HSE06-D3(BJ)": 0.08, "rev-vdW-DF2": 0.06, "RPBE": 0.07, "ωB97M-V": 0.15}, "agreement": "The slab's 4 methods with dispersion span 0.09 eV.", "zero_point_term_to_add_eV": {"r²SCAN+rVV10": -0.09}}, {"quantity": "saddle's energy from the gas", "definition": "The energy of the saddle less that of the reactants apart. It's negative where the saddle lies below the gas's level.", "eV": {"r²SCAN+rVV10": -1.55, "HSE06-D3(BJ)": -1.53, "rev-vdW-DF2": -1.41, "RPBE": -0.87, "ωB97M-V": -1.47}, "agreement": "The slab's 4 methods with dispersion agree on the sign, and span 0.14 eV, or 9% of r²SCAN+rVV10's value. RPBE, without dispersion, has the same sign as r²SCAN+rVV10.", "zero_point_term_to_add_eV": {"r²SCAN+rVV10": -0.01}}, {"quantity": "reverse barrier", "definition": "The energy of the saddle less that of the path's end.", "eV": {"r²SCAN+rVV10": 1.57, "HSE06-D3(BJ)": 1.58, "rev-vdW-DF2": 1.49, "RPBE": 1.53, "ωB97M-V": 1.64}, "agreement": "The slab's 4 methods with dispersion span 0.15 eV, or 10% of r²SCAN+rVV10's value.", "zero_point_term_to_add_eV": {"r²SCAN+rVV10": -0.07}}, {"quantity": "adsorption energy", "definition": "The energy of the path's start less that of the reactants apart. It's negative where the gas binds, before it reacts. Only places near the reacting sites were searched.", "eV": {"r²SCAN+rVV10": -1.63, "HSE06-D3(BJ)": -1.6, "rev-vdW-DF2": -1.47, "RPBE": -0.93, "ωB97M-V": -1.62}, "agreement": "The slab's 4 methods with dispersion agree on the sign, and span 0.16 eV, or 10% of r²SCAN+rVV10's value. RPBE, without dispersion, has the same sign as r²SCAN+rVV10.", "zero_point_term_to_add_eV": {"r²SCAN+rVV10": 0.08}}, {"quantity": "reaction energy", "definition": "The energy of the path's end less that of the reactants apart. It's negative where the step releases energy. The product is the minimum in which this path ends, and may not be the lowest.", "eV": {"r²SCAN+rVV10": -3.12, "HSE06-D3(BJ)": -3.11, "rev-vdW-DF2": -2.9, "RPBE": -2.39, "ωB97M-V": -3.11}, "agreement": "The slab's 4 methods with dispersion agree on the sign, and span 0.22 eV, or 7% of r²SCAN+rVV10's value. RPBE, without dispersion, has the same sign as r²SCAN+rVV10.", "zero_point_term_to_add_eV": {"r²SCAN+rVV10": 0.06}}], "rate_constants": {"about": "log₁₀ of rates in s⁻¹ over one saddle at one site, by harmonic transition-state theory. Each takes its method's energies, and r²SCAN+rVV10's quantum vibrations of the atoms that the zero-point terms cover, with those under 50 cm⁻¹ raised to that. The spread is that of the methods with dispersion. It isn't the whole error, since tunnelling, other paths, anharmonic motion and the other atoms' entropy are left out. None is given where a barrier is too low for the theory, or from a molecule that the method binds by under 3kT. They haven't been checked against measurements, and aren't rates of growth or etching.", "tables": [{"of": "From the path's start over the saddle. The molecule can desorb instead, so this doesn't rank gases by how readily they react.", "rates": [{"celsius": 100, "log10_per_second": {"r²SCAN+rVV10": null, "HSE06-D3(BJ)": null, "rev-vdW-DF2": null, "RPBE": null, "ωB97M-V": 11.8}}, {"celsius": 200, "log10_per_second": {"r²SCAN+rVV10": null, "HSE06-D3(BJ)": null, "rev-vdW-DF2": null, "RPBE": null, "ωB97M-V": 12.0}}, {"celsius": 300, "log10_per_second": {"r²SCAN+rVV10": null, "HSE06-D3(BJ)": null, "rev-vdW-DF2": null, "RPBE": null, "ωB97M-V": 12.1}}, {"celsius": 400, "log10_per_second": {"r²SCAN+rVV10": null, "HSE06-D3(BJ)": null, "rev-vdW-DF2": null, "RPBE": null, "ωB97M-V": 12.2}}]}, {"of": "Backwards from the path's end over the saddle.", "rates": [{"celsius": 100, "log10_per_second": {"r²SCAN+rVV10": -7.7, "HSE06-D3(BJ)": -7.9, "rev-vdW-DF2": -6.7, "RPBE": -7.1, "ωB97M-V": -8.7}, "spread_in_decades": 2.0}, {"celsius": 200, "log10_per_second": {"r²SCAN+rVV10": -3.4, "HSE06-D3(BJ)": -3.5, "rev-vdW-DF2": -2.6, "RPBE": -2.9, "ωB97M-V": -4.1}, "spread_in_decades": 1.5}, {"celsius": 300, "log10_per_second": {"r²SCAN+rVV10": -0.6, "HSE06-D3(BJ)": -0.7, "rev-vdW-DF2": 0.1, "RPBE": -0.2, "ωB97M-V": -1.2}, "spread_in_decades": 1.3}, {"celsius": 400, "log10_per_second": {"r²SCAN+rVV10": 1.4, "HSE06-D3(BJ)": 1.3, "rev-vdW-DF2": 2.0, "RPBE": 1.7, "ωB97M-V": 0.9}, "spread_in_decades": 1.1}]}]}, "notes": ["A separate search over sites and conformers found no product of this equation alone that lies more than 0.05 eV below this path's.", "In the potential, 13 of the 26 paths that were found reached the product with no saddle."], "states": {"about": "All of these are r²SCAN+rVV10's, unless a key names another method. An atom's number is its place in the cell, and a bonded neighbour is any atom within about 1.3 times the sum of the covalent radii, which at a saddle can be a mere contact. Energies count from the surface before the step, with any arriving gas far away. An imaginary wavenumber is from DFT's curvature along a direction that the optimiser's model gave, so its size is a lower limit. Stiff vibrations are the harmonic ones above 1300 cm⁻¹, of the atoms around the reacting bonds alone. A slab's gap and edges are those of the whole thin slab at its k-points, surface states and underside included, so they aren't the material's own. Where a molecule has no bound empty level, its LUMO is a state of its box. The dipole is the whole cell's, and is positive where its positive end is on top.", "in_order": [{"state": "the surface before the step", "is": "a minimum", "lengths_Å": {"N93–Al87": 1.76}, "bonded_neighbours_Å": {"Al87": "N93 1.76, N83 1.83, N81 1.83", "N93": "Al87 1.76, Al76 1.83, Al78 1.83"}, "bader_charges_e": {"Al87": 2.43, "N93": -2.42}, "gap_eV": {"r²SCAN+rVV10": 3.15, "HSE06-D3(BJ)": 3.91}, "band_edges_from_the_vacuum_eV": {"r²SCAN+rVV10": {"highest_filled": -5.82, "lowest_empty": -2.67}, "HSE06-D3(BJ)": {"highest_filled": -6.32, "lowest_empty": -2.42}}, "dipole_e_Å": 0.0}, {"state": "the arriving gas", "is": "a molecule of CH₄O", "lengths_Å": {"H102–O98": 0.96}, "stiff_vibrations_per_cm": [1376, 1474, 1495, 1508, 2990, 3036, 3114, 3831], "bonded_neighbours_Å": {"O98": "H102 0.96, C97 1.42", "H102": "O98 0.96"}, "bader_charges_e": {"O98": -1.11, "H102": 0.56}, "homo_lumo_gap_eV": {"r²SCAN+rVV10": 6.43, "HSE06-D3(BJ)": 7.07}}, {"state": "the path's start", "is": "a minimum", "energy_eV": -1.63, "lengths_Å": {"H102–N93": 2.41, "O98–Al87": 1.9, "H102–O98": 0.97, "N93–Al87": 1.8}, "stiff_vibrations_per_cm": [1325, 1463, 1497, 1502, 3025, 3114, 3135, 3623], "bonded_neighbours_Å": {"Al87": "N93 1.80, N81 1.86, N83 1.87, O98 1.90", "N93": "Al87 1.80, Al78 1.82, Al76 1.82", "O98": "H102 0.97, C97 1.45, Al87 1.90", "H102": "O98 0.97"}, "bader_charges_e": {"Al87": 2.51, "N93": -2.43, "O98": -1.28, "H102": 0.62, "sum over the atoms from the gas": -0.05}, "gap_eV": {"r²SCAN+rVV10": 3.08, "HSE06-D3(BJ)": 3.82}, "dipole_e_Å": 0.5}, {"state": "the saddle", "is": "a saddle", "energy_eV": -1.55, "lengths_Å": {"H102–N93": 1.64, "O98–Al87": 1.87, "H102–O98": 1.08, "N93–Al87": 1.84}, "angles_deg": {"O98–H102–N93": 131, "Al87–N93–H102": 68, "H102–O98–Al87": 77, "N93–Al87–O98": 84}, "imaginary_wavenumber_per_cm": 349, "stiff_vibrations_per_cm": [1465, 1493, 1509, 2250, 3001, 3087, 3124], "bonded_neighbours_Å": {"Al87": "N93 1.84, N81 1.85, N83 1.85, O98 1.87, H102 1.94", "N93": "Al78 1.83, Al76 1.83, Al87 1.84", "O98": "H102 1.08, C97 1.44, Al87 1.87", "H102": "O98 1.08, Al87 1.94"}, "bader_charges_e": {"Al87": 2.51, "N93": -2.36, "O98": -1.31, "H102": 0.59, "sum over the atoms from the gas": -0.13}, "gap_eV": {"r²SCAN+rVV10": 3.16, "HSE06-D3(BJ)": 3.92}, "dipole_e_Å": 0.29}, {"state": "the path's end", "is": "a minimum", "energy_eV": -3.12, "lengths_Å": {"H102–N93": 1.02, "O98–Al87": 1.71, "H102–O98": 2.49, "N93–Al87": 1.92}, "stiff_vibrations_per_cm": [1488, 1493, 1496, 2964, 3014, 3037, 3430], "bonded_neighbours_Å": {"Al87": "O98 1.71, N81 1.89, N83 1.89, N93 1.92", "N93": "H102 1.02, Al78 1.88, Al76 1.88, Al87 1.92", "O98": "C97 1.40, Al87 1.71", "H102": "N93 1.02"}, "bader_charges_e": {"Al87": 2.53, "N93": -2.05, "O98": -1.44, "H102": 0.37, "sum over the atoms from the gas": -0.51}, "gap_eV": {"r²SCAN+rVV10": 3.16, "HSE06-D3(BJ)": 3.91}, "dipole_e_Å": -0.08}]}, "structures": {"about": "Positions in Å of the reacting groups and the atoms that hold them, with the vacuum along +z. The slab is periodic in its plane, so two bonded atoms may be printed a cell apart. The minima and saddles are r²SCAN+rVV10's.", "the path's start": "Al76 2.75 1.45 14.09; Al78 5.48 2.90 14.09; N81 4.20 -1.25 14.01; N83 6.92 0.20 14.01; Al87 5.23 0.09 14.79; N93 4.38 1.68 14.87; C97 6.45 -0.70 17.48; O98 5.38 -0.15 16.67; H99 7.28 0.01 17.53; H100 6.06 -0.90 18.48; H101 6.76 -1.61 16.98; H102 5.07 0.72 16.96", "the saddle": "Al76 2.75 1.45 14.09; Al78 5.48 2.91 14.09; N81 4.19 -1.26 14.00; N83 6.93 0.20 14.01; Al87 5.24 0.05 14.77; N93 4.39 1.67 14.87; C97 6.33 0.20 17.52; O98 5.20 0.14 16.64; H99 6.88 1.13 17.37; H100 5.98 0.16 18.56; H101 6.97 -0.66 17.32; H102 4.77 1.08 16.35", "the path's end": "Al76 2.72 1.43 14.04; Al78 5.52 2.93 14.04; N81 4.20 -1.24 14.01; N83 6.91 0.21 14.01; Al87 5.29 -0.03 14.96; N93 4.40 1.66 14.85; C97 5.72 -1.25 17.56; O98 5.39 -0.23 16.66; H99 6.77 -1.55 17.46; H100 5.55 -0.89 18.58; H101 5.12 -2.15 17.40; H102 4.29 1.86 15.85"}, "run_times": ["search for the step's paths with the learned potential PET-MAD and D3(BJ) (102 atoms): 1,919 s on 16 vCPUs (AMD EPYC).", "first guesses at the step's saddles with the learned potential PET-MAD and D3(BJ) (102 atoms): 300 s on 16 vCPUs (AMD EPYC).", "searches for saddles and their ends with a learned potential, and not DFT, 3 runs (102 atoms): 8 to 91 s each on one shared H100.", "turning groups about their bonds, with no energies: 2 s on 4 vCPUs (AMD EPYC).", "relaxations with a learned potential, and not DFT, 2 runs (102 atoms): 28 to 33 s each on one shared H100.", "checks of the proposed structures with the learned potential PET-MAD and D3(BJ), 2 runs (102 atoms): 16 to 103 s each on 8 vCPUs (Intel Xeon).", "r²SCAN+rVV10 relaxation in our DFT code, with the learned potential PET-MAD choosing the steps, 7 runs (96 to 102 atoms): 22 to 94 s each on 16 vCPUs (AMD EPYC, Intel Xeon).", "r²SCAN+rVV10 single point in our DFT code, with a search for lower electronic states, 10 runs (96 to 102 atoms): 33 to 75 s each on 16 vCPUs (AMD EPYC, AMD EPYC 9755, Intel Xeon, Intel Xeon 6975P-C).", "r²SCAN+rVV10 relaxation of a molecule in our DFT code, with the learned potential PET-MAD choosing the steps (6 atoms): 16 s on 8 vCPUs (AMD EPYC).", "r²SCAN+rVV10 single point of a molecule in our DFT code, with a search for lower electronic states (6 atoms): 18 s on 8 vCPUs (AMD EPYC).", "r²SCAN+rVV10 search for saddles and their ends in our DFT code, with the learned potential PET-MAD choosing the steps (102 atoms): 855 s on 16 vCPUs (Intel Xeon).", "search for the lowest product with the learned potential PET-MAD and D3(BJ) (102 atoms): 307 s on 16 vCPUs (AMD EPYC).", "rev-vdW-DF2 single point of a molecule in our DFT code, with a search for lower electronic states (6 atoms): 13 s on 8 vCPUs (AMD EPYC).", "RPBE single point of a molecule in our DFT code, with a search for lower electronic states (6 atoms): 7 s on 8 vCPUs (AMD EPYC).", "HSE06-D3(BJ) single point of a molecule in our DFT code, with a search for lower electronic states (6 atoms): 14 s on 8 vCPUs (AMD EPYC).", "ωB97M-V single point of a molecule in our DFT code, with a search for lower electronic states (6 atoms): 165 s on 8 vCPUs (Intel Xeon).", "rev-vdW-DF2 single point in our DFT code, with a search for lower electronic states (96 atoms): 22 s on 16 vCPUs (AMD EPYC).", "RPBE single point in our DFT code, with a search for lower electronic states (96 atoms): 15 s on 16 vCPUs (AMD EPYC).", "HSE06-D3(BJ) single point in our DFT code, with a search for lower electronic states (96 atoms): 15 s on one H200.", "ωB97M-V single point in our DFT code, with a search for lower electronic states (96 atoms): 19 s on one H100.", "rev-vdW-DF2 single points on 3 structures in our DFT code, with a search for lower electronic states (102 atoms): 162 s on 16 vCPUs (AMD EPYC 9755).", "RPBE single points on 3 structures in our DFT code, with a search for lower electronic states (102 atoms): 89 s on 16 vCPUs (AMD EPYC 9755).", "HSE06-D3(BJ) single points on 3 structures in our DFT code, with a search for lower electronic states (102 atoms): 34 s on one H100.", "ωB97M-V single points on 3 structures in our DFT code, with a search for lower electronic states (102 atoms): 62 s on one H100.", "r²SCAN+rVV10 force constants by finite differences in our DFT code, 4 runs (96 to 102 atoms): 272 to 621 s each on 16 vCPUs (AMD EPYC 9755, Intel Xeon 6975P-C).", "r²SCAN+rVV10 force constants by finite differences in our DFT code (6 atoms): 66 s on 8 vCPUs (AMD EPYC)."]}